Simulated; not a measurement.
{"title": "The residual resistivity of amorphous Mo45Si30O25", "composition, at.%": {"Mo": 45.0, "Si": 30.0, "O": 25.0}, "series": ["The residual resistivity of amorphous Mo–Si–O with Mo:Si about 3:2", "The residual resistivity of amorphous Mo–Si–O with about 25 at.% O"], "method": "The Kubo–Greenwood formula, summed by our own script on the levels and velocities of plane-wave PAW DFT in VASP 6.6.1, in r²SCAN, PBEsol and LDA, all on structures that PBEsol relaxed at 520 eV on 2×2×2 k-points. Each method has one self-consistent run on each cell, on 8 other inequivalent k-points, at 400 eV, with a Gaussian smearing of 0.1 eV and the PBE PAW datasets O, Si and Mo. The runs have no spin, and no moments were tried. A periodic cell conducts perfectly by itself, so each one's conductivity, as a mean over directions, was summed with an added scattering rate η of 0.1 to 0.5 eV (a Lorentzian's half width), and fitted to 1/(ρ + aη) + cη. The result is the cells' mean ρ, and the extrapolation is our own. The atoms are at rest, so it leaves out phonons, as well as grain boundaries, surfaces, spin–orbit coupling and localisation beyond the cell.", "structures found by": "Three glasses of 140 atoms in a cube were quenched on the learned potential PET-MAD-XS, which has no spin, with every mass set to 40 u. Each random packing was held at 4200 K for 4 ps, cooled to 1260 K at a fixed volume, in 20 ps, and then further at zero pressure. The learned potential PET-MAD relaxed its atoms, and PBEsol then relaxed those and its volume. That is a far faster quench than any real one, and a deposited film may be less dense, differently ordered, partly crystalline or of several phases.", "our tests": "We haven't tested the size of the glass's cell, or the speed of its quench.", "lab check": "This method missed its lab check on glasses. r²SCAN (or PBEsol, for one with moments) was off by a factor of 1.5 on average, where our limit for passing is 1.35, against the measured resistivities of 14 amorphous alloys of transition metals with Si, Al or N. It was too low for 12 of them, and sevenfold too low for the richest in Si. It also put two of Ti with Si in the wrong order, among three pairs that differ only in composition. All were of two elements, only one had N, and none had Cu, Ru, Rh, Ir, B, C, O or two transition metals.", "doubts": ["Some of these results are doubtful; see the notes after them."], "results": {"r²SCAN": {"the residual resistivity, in µΩ·cm": 297, "the same from each cell alone, µΩ·cm": [285, 326, 281], "the same from η of 0.2 to 0.6 eV, µΩ·cm": 291, "states at the Fermi level, per eV and atom": 0.42}, "PBEsol": {"the residual resistivity, in µΩ·cm": 278, "the same from each cell alone, µΩ·cm": [267, 302, 264], "the same from η of 0.2 to 0.6 eV, µΩ·cm": 272, "states at the Fermi level, per eV and atom": 0.46}, "LDA": {"the residual resistivity, in µΩ·cm": 275, "the same from each cell alone, µΩ·cm": [264, 299, 262], "the same from η of 0.2 to 0.6 eV, µΩ·cm": 269, "states at the Fermi level, per eV and atom": 0.46}}, "the methods' range, as % of their mean": 8, "each element's rough share of the states at the Fermi level within the atoms' spheres, in r²SCAN, %": {"Mo": 93, "Si": 4, "O": 3}, "the relaxed cells, in PBEsol": {"density, g/cm³": 6.74, "shortest and typical distance from an atom of the first element to the nearest of the second, Å": {"O–O": [2.27, 2.53], "O–Si": [1.57, 1.65], "O–Mo": [1.95, 2.17], "Si–Si": [2.29, 2.61], "Si–Mo": [2.36, 2.48], "Mo–Mo": [2.32, 2.61]}}, "the first cell": {"vectors, Å": [[12.367, 0.0, 0.0], [0.0, 12.367, 0.0], [0.0, 0.0, 12.367]], "atoms, Å": [["O", 4.74, 4.56, 7.11], ["O", 5.75, 8.37, 4.01], ["O", 3.95, 6.44, 4.37], ["O", 5.51, 1.79, 3.59], ["O", 5.15, 6.6, 8.77], ["O", 9.25, 5.1, 5.89], ["O", 5.51, 7.14, 6.32], ["O", 7.53, 2.76, 3.22], ["O", 8.15, 8.2, 7.65], ["O", 6.68, 4.68, 4.78], ["O", 3.73, 8.91, 5.57], ["O", 9.11, 8.83, 9.98], ["O", 6.8, 11.26, 8.2], ["O", 6.4, 2.65, 6.29], ["O", 1.37, 7.12, 5.28], ["O", 3.78, 0.15, 5.8], ["O", 7.16, 5.53, 7.39], ["O", 1.77, 4.35, 5.27], ["O", 4.52, 11.51, 3.21], ["O", 2.11, 7.06, 2.7], ["O", 5.83, 4.27, 2.4], ["O", 8.0, 6.43, 9.62], ["O", 3.07, 4.89, 2.35], ["O", 8.21, 1.38, 7.68], ["O", 7.97, 6.99, 4.47], ["O", 11.77, 5.58, 5.4], ["O", 6.69, 0.01, 5.97], ["O", 6.45, 8.64, 9.68], ["O", 10.39, 8.02, 6.09], ["O", 9.77, 10.35, 6.78], ["O", 9.45, 11.21, 9.09], ["O", 4.35, 3.8, 4.51], ["O", 9.31, 4.57, 8.45], ["O", 8.82, 4.89, 3.33], ["O", 7.95, 9.36, 5.35], ["Si", 3.69, 6.47, 2.73], ["Si", 11.77, 4.8, 12.36], ["Si", 6.92, 11.35, 11.78], ["Si", 8.55, 3.61, 11.47], ["Si", 5.29, 6.09, 0.7], ["Si", 0.19, 7.79, 9.63], ["Si", 0.96, 5.7, 6.12], ["Si", 4.68, 7.7, 5.06], ["Si", 10.18, 10.01, 0.88], ["Si", 9.51, 5.73, 0.34], ["Si", 8.87, 0.94, 11.26], ["Si", 0.06, 11.38, 10.34], ["Si", 7.54, 11.59, 3.37], ["Si", 11.49, 6.01, 3.74], ["Si", 3.91, 9.75, 0.22], ["Si", 12.26, 0.56, 7.49], ["Si", 5.88, 3.48, 3.92], ["Si", 9.21, 2.37, 1.11], ["Si", 3.13, 3.23, 5.44], ["Si", 7.69, 4.9, 8.83], ["Si", 2.24, 7.56, 8.16], ["Si", 3.38, 11.53, 9.25], ["Si", 2.11, 3.41, 8.48], ["Si", 8.13, 5.37, 4.81], ["Si", 12.3, 10.57, 7.18], ["Si", 5.27, 2.97, 7.53], ["Si", 7.27, 7.21, 1.24], ["Si", 2.08, 8.92, 11.1], ["Si", 5.59, 5.91, 7.34], ["Si", 6.77, 1.35, 2.42], ["Si", 3.85, 3.42, 10.45], ["Si", 1.25, 10.83, 4.33], ["Si", 2.91, 3.01, 2.28], ["Si", 7.52, 1.44, 6.1], ["Si", 7.91, 8.02, 9.23], ["Si", 10.9, 2.88, 4.69], ["Si", 10.35, 8.89, 3.09], ["Si", 10.94, 6.92, 11.12], ["Si", 2.6, 5.69, 10.06], ["Si", 0.74, 1.2, 11.72], ["Si", 7.44, 8.56, 3.95], ["Si", 9.05, 8.89, 6.5], ["Mo", 8.54, 12.32, 1.14], ["Mo", 0.72, 3.03, 1.15], ["Mo", 1.74, 8.62, 1.34], ["Mo", 12.36, 10.42, 2.07], ["Mo", 10.81, 4.44, 6.96], ["Mo", 2.26, 0.91, 4.47], ["Mo", 11.92, 0.43, 4.86], ["Mo", 0.46, 2.78, 6.48], ["Mo", 12.03, 8.03, 7.3], ["Mo", 7.81, 4.33, 1.59], ["Mo", 10.71, 4.63, 9.99], ["Mo", 9.02, 1.4, 4.01], ["Mo", 5.76, 11.17, 1.67], ["Mo", 6.26, 8.89, 11.81], ["Mo", 2.97, 4.68, 0.17], ["Mo", 10.63, 4.3, 2.21], ["Mo", 4.26, 8.34, 9.5], ["Mo", 5.06, 5.6, 10.53], ["Mo", 0.5, 8.1, 3.56], ["Mo", 1.66, 9.01, 6.13], ["Mo", 3.86, 9.78, 7.43], ["Mo", 9.0, 11.6, 5.31], ["Mo", 9.07, 8.13, 12.1], ["Mo", 1.01, 6.57, 11.74], ["Mo", 9.15, 2.51, 9.24], ["Mo", 7.27, 5.75, 11.6], ["Mo", 1.56, 0.88, 9.35], ["Mo", 0.67, 5.49, 8.53], ["Mo", 10.91, 2.49, 11.64], ["Mo", 0.92, 5.52, 1.96], ["Mo", 7.9, 9.59, 1.8], ["Mo", 7.26, 0.48, 9.39], ["Mo", 11.14, 1.38, 2.35], ["Mo", 4.43, 12.01, 11.66], ["Mo", 3.19, 1.78, 12.24], ["Mo", 2.11, 11.74, 6.78], ["Mo", 1.51, 9.9, 8.96], ["Mo", 5.66, 10.62, 9.68], ["Mo", 1.21, 3.62, 10.87], ["Mo", 0.86, 2.84, 3.8], ["Mo", 5.09, 8.31, 1.82], ["Mo", 10.07, 11.39, 3.09], ["Mo", 6.32, 1.4, 12.3], ["Mo", 10.18, 1.64, 6.8], ["Mo", 3.24, 1.57, 7.27], ["Mo", 4.2, 0.94, 2.13], ["Mo", 11.49, 7.43, 1.33], ["Mo", 3.56, 7.27, 11.94], ["Mo", 4.86, 1.24, 9.6], ["Mo", 11.41, 9.86, 5.01], ["Mo", 12.0, 9.28, 11.64], ["Mo", 5.33, 3.52, 0.53], ["Mo", 2.86, 10.92, 2.31], ["Mo", 11.96, 2.75, 8.94], ["Mo", 10.94, 9.84, 9.04], ["Mo", 5.16, 11.99, 7.26], ["Mo", 9.13, 10.7, 11.03], ["Mo", 6.42, 3.24, 10.11], ["Mo", 11.12, 12.19, 0.1], ["Mo", 1.4, 0.53, 1.94], ["Mo", 9.24, 6.79, 2.6], ["Mo", 10.69, 0.38, 9.51], ["Mo", 1.81, 11.26, 12.14]]}, "notes_on_the_results": {"doubts": ["Its elements have begun to part, on the scale of the whole cell, so the value may depend on the cell's size."]}, "run_times": ["melting and quenching, on the learned potential PET-MAD-XS, 3 runs (140 atoms): 863 to 939 s each on 4 vCPUs (Intel Xeon).", "relaxations with the learned potential PET-MAD, and not DFT, 3 runs (140 atoms): 43 to 80 s each on 4 vCPUs (AMD EPYC).", "PBEsol relaxation, in VASP, 9 runs (140 atoms): 348 to 2,351 s each on 32 vCPUs (AMD EPYC, Intel Xeon).", "r²SCAN single point with optical matrix elements, in VASP, 3 runs (140 atoms): 873 to 1,092 s each on 32 vCPUs (AMD EPYC, Intel Xeon).", "PBEsol single point with optical matrix elements, in VASP, 3 runs (140 atoms): 532 to 755 s each on 32 vCPUs (AMD EPYC, Intel Xeon).", "LDA single point with optical matrix elements, in VASP, 3 runs (140 atoms): 466 to 751 s each on 32 vCPUs (AMD EPYC)."]}